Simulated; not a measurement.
{"formula": "YAl3N4", "space_group": "Cm", "property": "a dopant's or impurity's charge states, levels and formation energy", "of": {"defect": "interstitial Zn"}, "series": ["Guests between the atoms in YAl3N4 (Cm)", "Zn between the atoms in different crystals"], "results": {"r²SCAN": {"method": {"name": "r²SCAN supercell at one k-point, searched from several starting structures in PBEsol, corrected for its size, and set against HSE06's band edges", "program": "VASP 6.6.1 for the supercells and the alignment of the band edges, and our DFT code for the host's permittivities, gap in HSE06 and competing phases, with our own scripts for the search, the relaxations and the size correction", "known_error": "As it's run here, against 10 measured levels of interstitials (all in Si or Ge), this method was 0.08 eV off on average, or 7% of the gap (18% at worst), where guessing mid-gap is 27% off. Any that it didn't find in the gap (2) count as at its edge. That passed our mark. The tests of the method as it's run here weren't blind: the calculation, and our rules for which values count, were refined after results on those cases had been seen, though nothing was fitted to them. Formation energies were checked only for 8 interstitial 3d metals in Si, and were 0.43 eV (16%) from measured ones on average, and mostly too low.", "formation_energies": "They are VASP's, and aren't shifted to our DFT code's, since no repeat in that code gave one. Only one of the host's elements is set by our DFT code's formation energy of the host. VASP's PAW files here are lighter, and on 247 binary compounds such files' formation energies differed from our DFT code's by 2% on average, but by up to 0.6 eV an ion in oxides."}, "values": {"stable_charges": null, "transition_levels": null, "formation_energy_with_fermi_level_at_valence_band_top_eV": null, "formation_energy_with_fermi_level_in_mid_gap_eV": null}}, "HSE06": {"method": {"name": "HSE06 supercell at one k-point, with the atoms relaxed from where r²SCAN left them after a search in PBEsol, and corrected for its size", "program": "Our DFT code, after the semilocal runs in VASP 6.6.1, with our own scripts for the search, the relaxations and the size correction", "known_error": "As it's run here, against 9 measured levels of interstitials (all in Si or Ge), this method was 0.13 eV off on average, or 12% of the gap (28% at worst), where guessing mid-gap is 26% off. Any that it didn't find in the gap (2) count as at its edge. That missed our pass mark, since it lacked over a fifth of the levels. It gave no value for 1 more. The tests of the method as it's run here weren't blind: the calculation, and our rules for which values count, were refined after results on those cases had been seen, though nothing was fitted to them."}, "values": {"stable_charges": null, "transition_levels": null}}, "DD-RSH-CAM": {"method": {"name": "DD-RSH-CAM supercell at one k-point, with the atoms relaxed from where r²SCAN left them after a search in PBEsol, and corrected for its size", "program": "Our DFT code, after the semilocal runs in VASP 6.6.1, with our own scripts for the search, the relaxations and the size correction", "known_error": "As it's run here, against 9 measured levels of interstitials (all in Si or Ge), this method was 0.23 eV off on average, or 20% of the gap (54% at worst), and mostly too high, where guessing mid-gap is 26% off. Any that it didn't find in the gap (2) count as at its edge. That missed our pass mark, since it lacked over a fifth of the levels. It gave no value for 1 more. The tests of the method as it's run here weren't blind: the calculation, and our rules for which values count, were refined after results on those cases had been seen, though nothing was fitted to them."}, "values": {"stable_charges": null, "transition_levels": null}}}, "agreement": "No functional gave this defect settled charges or levels, so there are none to compare.", "explaining_quantities": {"about": "These are for the first supercell, and the charges that came out stable, except those whose energy is only an estimate. Each functional relaxes from the last one's structure, and stops once it's predicted to gain under 8 meV more (16 in r²SCAN, after its first step), so distances may be a few hundredths of an Å off its own minimum, or still the last one's. One k-point can split bonds that should be equal, by as much as 6% for a soft centre in a narrow gap, and so a splitting of that size doesn't show a real distortion. A guest's move off its site may be false too. Orbitals are Kohn–Sham ones at the supercell's one k-point, which misses the band edges, and count from that functional's own valence-band top with no correction for the cell's charge, so they aren't transition levels. The nearest atoms needn't all be bonded.", "host_band_edges_on_r²SCAN's_structure_with_the_mean_potentials_aligned": {"r²SCAN": {"valence_band_top_eV": 0.0, "conduction_band_bottom_eV": 2.99}, "HSE06": {"valence_band_top_eV": -0.67, "conduction_band_bottom_eV": 3.04}}, "r²SCAN": {"moments_and_shares": "within VASP's atomic spheres", "by_charge": {"+2": {"is_settled": false, "nearest_atoms_Å": {"N": [2.05, 2.05, 2.05], "Al": [2.37]}, "largest_move_of_a_host_atom_Å": 1.06, "the_cell's_moment_μB": 0, "highest_filled_orbital": {"eV": -0.04, "percent_on_the_guest": 0}, "lowest_empty_orbital": {"eV": 3.02, "percent_on_the_guest": 29}}, "+1": {"is_settled": false, "nearest_atoms_Å": {"N": [2.09, 2.09, 2.41], "Al": [2.39]}, "largest_move_of_a_host_atom_Å": 1.07, "the_cell's_moment_μB": 1, "moment_on_the_guest_μB": 0.24, "highest_filled_orbital": {"eV": 1.82, "percent_on_the_guest": 32}, "lowest_empty_orbital": {"eV": 2.86, "percent_on_the_guest": 30}}, "0": {"is_settled": false, "nearest_atoms_Å": {"N": [2.1, 2.23], "Al": [2.41, 2.68]}, "largest_move_of_a_host_atom_Å": 1.08, "the_cell's_moment_μB": 0, "highest_filled_orbital": {"eV": 1.73, "percent_on_the_guest": 31}, "lowest_empty_orbital": {"eV": 3.43, "percent_on_the_guest": 15}}, "-1": {"is_settled": false, "nearest_atoms_Å": {"N": [1.86], "Al": [2.3, 2.67, 2.67]}, "largest_move_of_a_host_atom_Å": 1.24, "the_cell's_moment_μB": 1, "moment_on_the_guest_μB": 0.1, "highest_filled_orbital": {"eV": 2.16, "percent_on_the_guest": 21}, "lowest_empty_orbital": {"eV": 3.14, "percent_on_the_guest": 19}}}}}, "structure": {"host": {"relaxed_in": "r²SCAN", "relaxed_by": "our DFT code", "cell": {"a": 11.845, "b": 3.271, "c": 5.736, "beta": 118.34}, "sites": [["Y", "2a", 0, 0, 0], ["Al", "2a", 0.2359, 0, 0.8852], ["Al", "2a", 0.4979, 0, 0.4855], ["Al", "2a", 0.7508, 0, 0.414], ["N", "2a", 0.053, 0, 0.6809], ["N", "2a", 0.3036, 0, 0.2896], ["N", "2a", 0.5731, 0, 0.2669], ["N", "2a", 0.7878, 0, 0.784]], "starting_structure": "an ordered model of a disordered alloy, made by putting other elements into a structure from the Materials Project or the Crystallography Open Database and relaxing it with the learned potential PET-OMat"}, "defect_in_r²SCAN": {"supercell_vectors_Å": [[0.0, -9.812, 0.0], [9.133, 0.0, 5.029], [-8.634, -4.906, 5.067]], "the_16_nearest_atoms_from_the_guest_by_charge_Å": {"+2, not settled": [["N", -1.29, -1.52, -0.49], ["N", -1.29, 1.52, -0.49], ["N", 1.17, 0.0, 1.69], ["Al", -2.35, 0.0, 0.28], ["Al", 1.82, 1.69, 1.19], ["Al", 1.82, -1.7, 1.19], ["N", 0.28, 0.0, -2.78], ["Y", 2.31, -0.01, -1.8], ["Al", -0.69, 1.62, -2.4], ["Al", -0.69, -1.63, -2.4], ["N", 2.58, 1.59, -0.42], ["N", 2.58, -1.6, -0.42], ["Y", -0.53, 0.0, 3.16], ["N", -2.54, 0.0, 2.14], ["Al", -1.9, -3.22, 0.33], ["Al", -1.9, 3.22, 0.33]], "+1, not settled": [["N", -1.37, -1.53, -0.38], ["N", -1.37, 1.53, -0.38], ["Al", -2.35, 0.0, 0.43], ["N", 1.28, 0.0, 2.04], ["N", 0.26, 0.0, -2.72], ["Y", 2.27, 0.0, -1.56], ["Al", 1.85, 1.63, 1.32], ["Al", 1.85, -1.64, 1.32], ["Al", -0.69, 1.62, -2.27], ["Al", -0.69, -1.62, -2.27], ["N", 2.7, 1.62, -0.26], ["N", 2.7, -1.63, -0.26], ["Y", -0.51, 0.0, 3.31], ["N", -2.53, 0.0, 2.28], ["Al", -1.92, -3.23, 0.46], ["Al", -1.92, 3.23, 0.46]], "0, not settled": [["N", -1.47, -1.43, -0.43], ["N", -1.42, 1.67, -0.4], ["Al", -2.37, 0.14, 0.42], ["Al", 1.85, -1.39, 1.35], ["N", 0.27, 0.13, -2.68], ["Y", 2.28, 0.12, -1.46], ["N", 1.51, 0.15, 2.36], ["Al", -0.7, -1.49, -2.27], ["Al", 1.87, 1.69, 1.39], ["Al", -0.68, 1.75, -2.24], ["N", 2.78, -1.5, -0.2], ["N", 2.73, 1.76, -0.2], ["Y", -0.45, 0.13, 3.25], ["N", -2.54, 0.13, 2.27], ["Al", -1.93, -3.11, 0.48], ["N", 1.21, -3.12, 1.89]], "-1, not settled": [["N", -1.67, -0.21, -0.8], ["Al", 2.0, -0.12, 1.12], ["Al", -2.21, 1.5, 0.12], ["Al", -0.73, -0.17, -2.57], ["Al", -2.09, -1.86, 0.21], ["N", 1.3, -1.88, 1.69], ["N", 1.5, 1.53, 1.93], ["Y", 2.05, 1.37, -1.62], ["N", 3.01, -0.14, -0.42], ["Y", 2.09, -1.65, -1.66], ["Y", -0.44, 1.45, 2.88], ["N", 0.16, 1.47, -3.0], ["N", -1.38, 3.07, -0.65], ["N", 0.2, -1.78, -2.98], ["Y", -0.44, -1.75, 3.01], ["N", -2.55, 1.48, 1.98]]}}}, "notes": {"on all the methods": ["Charges from +2 to −4 were calculated, in a supercell of 72 atoms whose images lie 9.8 Å apart. There, at one mean-value k-point, away from Γ, VASP relaxed 73 defect structures with PBEsol, and then, with r²SCAN, the best at each charge that the defect held. A relaxation stops, often at its first step in the second functional, once it is predicted to gain under 4 meV more in the first or 8 meV in the second (16 after its first step), and that gain is counted. One that runs out of steps may have up to 50 meV left. The size correction (after Kumagai and Oba) uses a static permittivity of 9.7 to 11.6 by axis.", "Only its likeliest places were calculated, so a lower one may have been missed.", "A guest that takes a host atom's site, and leaves that atom between the others, can count as this defect too, but the search often misses such forms. The values aren't compared with those of the two as separate defects, which may cost less.", "Every value leaves out spin–orbit coupling, which in r²SCAN hardly changes the host's gap.", "The host was relaxed with its symmetry kept. On a coarser k-mesh that both codes took, VASP's gap with the supercell's PAW files differs from our DFT code's in HSE06 by −0.021 eV (−0.6%), and in DD-RSH-CAM by −0.032 eV (−0.8%).", "DD-RSH-CAM's share of exact exchange comes from the electronic permittivity in r²SCAN, and wasn't made self-consistent. Fitted to the screening in the random-phase approximation on r²SCAN's bands, its inverse range is 1.39 Å⁻¹.", "The search can miss a lower structure. In the quickest 59 settled defects of a random sample, twelve further random starting structures at each charge that they held lowered the least energy at some Fermi level by over 0.1 eV in 8, in r²SCAN's first supercell, and by up to 1.3 eV (26% of that gap). This record's search had no such random structures.", "To scale any error here, 0.1 eV is 2.7% of this crystal's gap in HSE06. The tests and other runs of ours that the methods' notes cite mostly used earlier builds of the programs."], "on r²SCAN": ["The band edges are HSE06's, by our DFT code, 3.7 eV apart, with the top placed by VASP. Aligned by the mean electrostatic potential, HSE06's valence-band top lies 0.67 eV below r²SCAN's, and its conduction-band bottom 0.05 eV above r²SCAN's, whose gap is 2.99 eV with the supercell's settings. Unless it is said below, a deep level stays put while those edges move, so its depth changes by that edge's shift.", "The defect's levels aren't settled, since at a charge of −2, −3 and −4 a rearrangement reached the far half of the cell. Started from the same rearrangement, the perfect supercell gains nothing that matters in PBEsol, so the rearrangement is the defect's own, and reaches too far for this cell.", "The study goes on without counting those runs of the defect, so none of the numbers below is settled. As the Fermi level rises through the gap, the defect's charge goes from +2 to +1, then 0, then −1. (+2/+1) lies 2.61 eV above the valence-band top and 1.10 eV below the conduction-band bottom. (+1/0) lies 2.80 eV above the valence-band top and 0.91 eV below the conduction-band bottom. (0/−1) lies 3.25 eV above the valence-band top and 0.46 eV below the conduction-band bottom.", "At a charge of +2, it has 3 N at 2.05 Å and 1 Al at 2.37 Å, and 2 Al atoms have moved 1.1 Å away from it. At a charge of +1, with one unpaired electron and 50% of the atoms' spin on one Zn and one Y, it has 3 N at 2.09 to 2.41 Å and 1 Al at 2.39 Å, and 2 Al atoms have moved 1.1 Å away from it. At a charge of 0, it has 2 N at 2.10 to 2.23 Å and 1 Al at 2.41 Å, and 2 Al atoms have moved 1.0 to 1.1 Å away from it. At a charge of −1, with one unpaired electron and 56% of the atoms' spin on one Zn and three Y, it has 1 N at 1.86 Å, and 2 Al atoms have moved 1.2 Å off their sites.", "Formation energy, not settled: 1.63 eV with the Fermi level in mid-gap (−2.08 eV at the valence-band top and 2.86 eV at the conduction-band bottom), under the conditions of growth that favour the defect most, with a chemical potential, counted from the element at 0 K, of 0.00 eV for Zn, in equilibrium with elemental Zn. Where the energy is below zero, the defect would form until it had moved the Fermi level.", "At a charge of +1 the defect can capture a hole from the valence-band top, which frees 2.61 eV. Its luminescence isn't settled, since its levels aren't, so these numbers are only for information. The atoms then move, by 2.5 amu^½ Å in mass-weighted distance, and give 0.93 eV to phonons, so the emission peaks at 1.67 eV. Of that relaxation, 0.21 eV is the correction for the cell's size, mostly for the ions' polarisation beyond it. The motion and its forces are only those within the cell. By the forces that set off that motion, the phonons' mean energy is 57 meV, and so the Huang–Rhys factor is 16. That makes the band 0.55 eV wide at half its height in the cold, and 0.61 eV at 300 K. The two states' parabolas cross 0.75 eV up, which is the classical barrier to capture without light. Any error in HSE06's gap passes into these energies.", "At a charge of −2, −3 and −4 at least one starting structure didn't settle, or moved atoms too far out for this cell, and is left out.", "These further numbers aren't settled. States at a charge of −2, −3 and −4 aren't counted, since a rearrangement reached the far half of the cell. If they are counted, then by r²SCAN's own states, at +2, +1, 0, −1, −2, −3 and −4, (0/−2) lies 0.71 eV below the conduction-band bottom, the uncounted state at a charge of −3 misses being stable by 0.95 eV and the uncounted state at a charge of −4 misses being stable by 0.24 eV.", "The chemical potentials rest on energies at 0 K in r²SCAN, by our DFT code, of the elements, the host and any competing phases, each relaxed within its symmetry and searched for lower magnetic states in small cells. Those phases were picked from lists of known and predicted crystals by earlier calculations and learned potentials' estimates, so one may have been missed. Unmeasured cells that seem to be only the host with a little of the guest weren't counted.", "Only the nearest neighbours are listed, so longer bonds may be left out."], "on HSE06": ["The defect's levels aren't settled, since at a charge of −2, −3 and −4 a rearrangement reached the far half of the cell. Started from the same rearrangement, the perfect supercell gains nothing that matters in PBEsol, so the rearrangement is the defect's own, and reaches too far for this cell. The study goes on without counting those runs of the defect, so none of the numbers below is settled.", "Our DFT code then relaxed the perfect cell and twelve of the defect's structures in HSE06, on the same lattice. The perfect cell's atoms moved by up to 0.01 Å, which gained 0.02 eV, and the defect's structures were given the same moves beforehand. The valence-band top and the gap of 3.73 eV are HSE06's by our DFT code for the crystal's own cell, whose atoms were relaxed likewise, but on a k-mesh and with its symmetry kept. That widened the gap by 0.02 eV.", "At each structure's end our DFT code searched for a lower electronic state, with the net spin free. The atoms were held in that search, so it can miss a state that is lower only once they have moved. For the states that count it found none more than 0.03 eV lower.", "Its levels in HSE06 aren't settled, since not every run finished soundly.", "Counting from the valence-band top, the study from r²SCAN's energies, in HSE06's gap of 3.71 eV on r²SCAN's structure, has (+2/+1) at 2.61 eV; (+1/0) at 2.80 eV; (0/−1) at 3.25 eV.", "These further numbers aren't settled. A state at a charge of −2 isn't counted, since in the hybrid even the atoms far from the defect moved a long way. States at a charge of −2, −3 and −4 aren't counted, since a rearrangement reached the far half of the cell before the hybrid's own relaxation. If they are counted, then by HSE06's own states, at +2, +1, 0, −1, −2, −3 and −4, (+2/−1) lies 1.24 eV below the conduction-band bottom, (−1/−2) lies 0.02 eV below the conduction-band bottom, the uncounted state at a charge of −2 misses being stable by 0.15 eV, the uncounted state at a charge of −3 misses being stable by 0.97 eV and the uncounted state at a charge of −4 misses being stable by 0.25 eV."], "on DD-RSH-CAM": ["The defect's levels aren't settled, since at a charge of −2, −3 and −4 a rearrangement reached the far half of the cell. Started from the same rearrangement, the perfect supercell gains nothing that matters in PBEsol, so the rearrangement is the defect's own, and reaches too far for this cell. The study goes on without counting those runs of the defect, so none of the numbers below is settled.", "Our DFT code then relaxed the perfect cell and twelve of the defect's structures in DD-RSH-CAM, on the same lattice. The perfect cell's atoms moved by up to 0.01 Å, which gained 0.03 eV, and the defect's structures were given the same moves beforehand. The valence-band top and the gap of 4.26 eV are DD-RSH-CAM's by our DFT code for the crystal's own cell, whose atoms were relaxed likewise, but on a k-mesh and with its symmetry kept. That widened the gap by 0.04 eV. DD-RSH-CAM's share of exact exchange falls from 100% at short range to 20% at long range, which is the inverse of the crystal's electronic permittivity, and is half way between at 0.3 Å.", "At each structure's end our DFT code searched for a lower electronic state, with the net spin free. The atoms were held in that search, so it can miss a state that is lower only once they have moved. For the states that count it found none more than 0.03 eV lower.", "Its levels in DD-RSH-CAM aren't settled, since not every run finished soundly.", "Counting from the valence-band top, the study from r²SCAN's energies, in HSE06's gap of 3.7 eV, has (+2/+1) at 2.61 eV; (+1/0) at 2.80 eV; (0/−1) at 3.25 eV. That puts (+2/+1) 1.10 eV, (+1/0) 0.91 eV and (0/−1) 0.46 eV below HSE06's conduction-band bottom.", "These further numbers aren't settled. States at a charge of −1 and −2 aren't counted, since in the hybrid even the atoms far from the defect moved a long way. States at a charge of −2, −3 and −4 aren't counted, since a rearrangement reached the far half of the cell before the hybrid's own relaxation. If they are counted, then by DD-RSH-CAM's own states, at +2, +1, 0, −1, −2, −3 and −4, (+2/−1) lies 1.35 eV below the conduction-band bottom, (−1/−2) lies 0.14 eV below the conduction-band bottom, the uncounted state at a charge of −2 misses being stable by 0.34 eV, the uncounted state at a charge of −3 misses being stable by 0.76 eV and the uncounted state at a charge of −4 misses being stable by 0.53 eV."]}, "run_times": ["HSE06 single point, with a search for lower states, in our DFT code (72 atoms): 175 s on 8 vCPUs (AMD EPYC).", "HSE06 relaxation, with a search for lower states, in our DFT code, 13 runs (72 to 73 atoms): 117 to 2,565 s each on 8 vCPUs (AMD EPYC, Intel Xeon).", "HSE06 band edges of the host in our DFT code (8 atoms): 15 s on 16 vCPUs (AMD EPYC).", "HSE06 relaxation of the host's own cell in our DFT code (8 atoms): 34 s on 8 vCPUs (AMD EPYC).", "HSE06 band edges of the host in our DFT code (8 atoms): 35 s on 8 vCPUs (Intel Xeon).", "DD-RSH-CAM single point, with a search for lower states, in our DFT code (72 atoms): 261 s on 8 vCPUs (AMD EPYC).", "DD-RSH-CAM relaxation, with a search for lower states, in our DFT code, 13 runs (72 to 73 atoms): 179 to 6,048 s each on 8 vCPUs (AMD EPYC, Intel Xeon).", "DD-RSH-CAM band edges of the host in our DFT code (8 atoms): 25 s on 16 vCPUs (AMD EPYC).", "DD-RSH-CAM relaxation of the host's own cell in our DFT code (8 atoms): 42 s on 8 vCPUs (AMD EPYC).", "DD-RSH-CAM band edges of the host in our DFT code (8 atoms): 39 s on 8 vCPUs (AMD EPYC)."]}